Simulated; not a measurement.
{"formula": "Mg5Sn6", "space_group": "Immm", "property": "Bader charges", "method": {"name": "r²SCAN, with Bader's analysis of the density", "program": "our DFT code", "known_error": "In our tests on over 100 crystals, our DFT code's and VASP's mean charges of an element differed by 0.01 e in the median, and by about 0.3 e at most, in perchlorates, where our DFT code's match a calculation with all the electrons."}, "notes": ["Sites are numbered by element in the order of the structure's list, and are given only where an element's atoms differ by 0.05 e or more.", "A Bader charge is not an oxidation state: in a salt it's usually smaller, and in an alloy it also counts how the atoms share the space.", "Our own script averages the atoms' charges, and gives any maximum of the density on a bond between two like atoms of a non-metal or metalloid to those atoms.", "Electrons between the atoms, as in an electride, count as an atom's unless the density has a maximum there.", "The values leave out spin–orbit coupling.", "The remaining notes are on the crystal's structure and ground state.", "r²SCAN puts grey tin, the reference for Sn, about 0.1 eV per atom too far below white tin, the metal (against the real difference in Mehl et al., arXiv:2010.07168). So a metal's formation energy can be about 0.1 eV too high for each Sn atom, as our fit to measured intermetallics also finds, with a wide scatter. That changes its energy above the hull only where elemental Sn is a competing phase."], "caution": "The crystal's structure or ground state is in some doubt; see the notes after the results.", "values": {"mean_charges_e": {"Mg": 1.49, "Sn": -1.24}, "charges_of_unlike_sites_e": {"Sn1": -0.83, "Sn2": -1.45}, "mean_basin_volumes_Å3": {"Mg": 7.6, "Sn": 38.8}}, "structure": {"cell": {"a": 5.051, "b": 6.928, "c": 15.48}, "sites": [["Mg", "2a", 0, 0, 0], ["Mg", "4i", 0, 0, 0.3179], ["Mg", "4j", 0.5, 0, 0.1664], ["Sn", "4h", 0, 0.2254, 0.5], ["Sn", "8l", 0, 0.261, 0.1551]], "relaxed_in": "r²SCAN", "starting_structure": "a calculated one from the Alexandria database"}, "ground_state": {"method": "r²SCAN", "program": "our DFT code", "energy_above_hull_meV_per_atom": 152, "magnetic_order": "none"}, "notes_on_the_results": {"notes": ["The remaining notes are on the crystal's structure and ground state.", "The crystal's relaxation began in space group C2/m with 11 atoms in the primitive cell, and ended within 0.03 Å of the higher symmetry of space group Immm.", "Started from a learned potential's guess instead, DFT relaxes the crystal into another form, with space group Immm and 24.65 Å³ per atom, which is 31 meV per atom lower, and which the energy above the hull doesn't count."]}, "run_times": {"this_property": ["Our DFT code, r²SCAN single point with Bader charges (11 atoms, 320 k-points): 29 s on 4 vCPUs (AMD EPYC)."]}}